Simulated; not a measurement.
{"formula": "V2FePt", "space_group": "P4/mmm", "property": "plasma frequency and Fermi velocity", "method": {"name": "r²SCAN", "program": "The DFT code and BoltzTraP2 26.3.1", "known_error": "In our tests on 28 metals, its plasma frequencies missed the measured ones by 13% in the median and were mostly too high, most of all in the magnets Fe and FeSn, at 1.7 and 2.6 times the measured."}, "notes": ["BoltzTraP2 interpolated the bands from 322 irreducible k-points. The sums over the Fermi surface are at 300 K, without spin–orbit coupling. The plasma frequency is Drude's, unscreened. All electrons are taken to have one mean free path λ, which isn't calculated. Correlations that make electrons heavier are left out.", "These are the figures of the magnetic order that is given, and can change much with that order.", "The remaining notes are on the crystal's structure and ground state.", "r²SCAN puts the magnetic metals Cr, Fe and Co too low in energy beside many of their compounds, so one that has been made can seem unstable, most of all where that element is among its competing phases.", "r²SCAN can give a metal moments that are too large, or that the real one lacks, and can choose the wrong order."], "structure": {"cell": {"a": 3.814, "c": 3.763}, "sites": [["V", "2e", 0, 0.5, 0.5], ["Fe", "1a", 0, 0, 0], ["Pt", "1c", 0.5, 0.5, 0]], "relaxed_in": "r²SCAN", "starting_structure": "a calculated one from the Alexandria database"}, "values": {"plasma_frequency_eV": 5.17, "rms_fermi_velocity_1e5_m_per_s": 4.17, "resistivity_times_mean_free_path_1e-16_ohm_m2": 8.15, "lowest_plasma_frequency_eV": 4.52, "highest_plasma_frequency_eV": 6.27, "resistivity_times_mean_free_path_along_best_axis_1e-16_ohm_m2": 5.79, "resistivity_times_mean_free_path_along_worst_axis_1e-16_ohm_m2": 10.2, "spin_polarisation_of_current_percent": 15}, "ground_state": {"method": "r²SCAN", "program": "dft", "energy_above_hull_meV_per_atom": 141, "magnetic_order": "ferrimagnetic"}, "notes_on_the_results": {"notes": ["The plasma frequency is 4.52 eV in the ab plane and 6.27 along c, with a root mean square of 5.17.", "The resistivity times λ is 10.2 × 10⁻¹⁶ Ω m² in the ab plane and 5.79 along c, with a harmonic mean of 8.15.", "The mean plasma frequency is 3.92 eV for the majority spin and 3.37 eV for the minority spin, which add in squares. In these sums the two spins have 0.50 and 0.30 states per eV and atom, with root-mean-square velocities of 4.01 and 4.42 × 10⁵ m/s. With one relaxation time, the current's spin polarisation is 15%, in favour of the majority spin."]}, "run_times": {"this_property": ["r²SCAN single point with band energies, 3 runs (4 atoms, 3,920 k-points, spin-polarised): from 8 s (bands at 322 k-points) to 24 s (bands at 135 k-points) on 16 vCPUs, summing to 41 s.", "BoltzTraP2, band interpolation and Boltzmann transport, 2 runs (4 atoms): 10 s (13 bands, 135 irreducible k-points) and 11 s (14 bands, 322 irreducible k-points) on 4 vCPUs (Intel Xeon).", "Together these used 12 vCPU-minutes."]}}